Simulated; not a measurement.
{"formula": "Cu2(HF)2(HF2)F2", "space_group": "C2/c", "property": "magnetic ground state among collinear orders", "method": {"name": "r²SCAN", "program": "dft", "known_error": "On insulators without a U in our tests, it told rightly whether a magnet has a net moment or is an antiferromagnet in 124 of 135, missed measured ordered moments by 0.4 μB on average, and gave an order to 9 of 22 that really have none. Its competing phases and elements may have used any of our builds. Put on one zero, their energies agreed within 0.13 meV per atom in nine of ten, but about one magnetic run in fifty ended in another state."}, "notes": ["The moments are spins alone, and a site's is that within a sphere whose radius is about 0.4 of its atom's shortest bond.", "A label such as F2 counts that element's sites, in the structure's order."], "caution": "Some of these results are doubtful; see the notes after them.", "structure": {"cell": {"a": 9.966, "b": 5.736, "c": 10.113, "beta": 117.41}, "sites": [["Cu", "8f", 0.0762, 0.2452, 0.0027], ["H", "4e", 0, 0.4832, 0.25], ["H", "8f", 0.1701, 0.0791, 0.7606], ["F", "8f", 0.0024, 0.4845, 0.3633], ["F", "8f", 0.1105, 0.0467, 0.623], ["F", "8f", 0.2143, 0.1112, 0.875]], "relaxed_in": "r²SCAN", "starting_structure": "a calculated one from the Alexandria database"}, "values": {"magnetic_order": "ferromagnetic", "kind_of_order_is_decided_in_this_method": false, "net_moment_μB_per_formula_unit": 1.0, "magnetisation_T": 0.091, "site_moments_μB": {"Cu": 0.43, "F2": 0.03}, "list_of_orders": [{"order": "parallel spins", "energy_meV_per_magnetic_atom": 0}, {"order": "spins opposed in none of the Cu–Cu pairs at 3.19 Å, all at 3.28 Å, half at 3.49 Å and none at 4.61 Å", "energy_meV_per_magnetic_atom": 1.0}, {"order": "spins opposed in none of the Cu–Cu pairs at 3.19 Å, none at 3.28 Å, all at 3.49 Å and all at 4.61 Å", "energy_meV_per_magnetic_atom": 1.0}, {"order": "spins opposed in none of the Cu–Cu pairs at 3.19 Å, none at 3.28 Å, all at 3.49 Å and none at 4.61 Å", "energy_meV_per_magnetic_atom": 1.1}, {"order": "spins opposed in all of the Cu–Cu pairs at 3.19 Å, all at 3.28 Å, all at 3.49 Å and none at 4.61 Å", "energy_meV_per_magnetic_atom": 49}]}, "ground_state": {"method": "r²SCAN", "program": "dft", "energy_above_hull_meV_per_atom": 62}, "notes_on_the_results": {"notes": ["By their coarse meshes of k-points, the list's energies can be several meV off.", "The magnetic order is undecided, since the lowest states are too close to rank with confidence. One of them has opposed spins and no net moment, and the values are for another.", "This is the lowest state found from 15 collinear starts. The list's distances and energies, per Cu, are from rougher runs with fewer k-points, on the structure relaxed from parallel spins. The list leaves out further states, from +1.1 up.", "Without a U, the gap in r²SCAN of a compound with moments on an open d shell can be several times too narrow."]}}